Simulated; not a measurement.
{"formula": "CaYIn2", "space_group": "P4/mmm", "property": "electric field gradients and quadrupole couplings", "method": {"name": "r²SCAN", "program": "dft", "known_error": "In our tests on 74 crystals, 83 quadrupole couplings of various elements lay typically 10% from the measured ones, and within 25% four times in five, though small ones can be far off."}, "notes": ["The gradients are for atoms at rest. Vzz is the tensor's principal value of largest size. A coupling is the size of eQVzz/h, for the isotope's tabulated quadrupole moment Q (Stone, IAEA, INDC(NDS)-0833, 2021).", "Spin–orbit coupling is left out, which can move the gradients at and beside In. In our tests it moved some heavy elements' by next to nothing, and Bi's in Bi₂Se₃ by over half."], "caution": "Some of these results are doubtful; see the notes after them.", "structure": {"cell": {"a": 3.765, "c": 7.705}, "sites": [["Ca", "1a", 0, 0, 0], ["Y", "1b", 0, 0, 0.5], ["In", "2h", 0.5, 0.5, 0.2557]], "relaxed_in": "r²SCAN", "starting_structure": "a calculated one from the Alexandria database"}, "values": {"sites": {"Ca": {"Vzz_1e21_V_per_m2": -0.37, "asymmetry": 0.0, "isotope": "43Ca", "quadrupole_coupling_size_MHz": 0.361, "highest_NQR_line_MHz": 0.077}, "Y": {"Vzz_1e21_V_per_m2": 2.64, "asymmetry": 0.0}, "In": {"Vzz_1e21_V_per_m2": -0.29, "asymmetry": 0.0, "Vzz_axis": "along c", "isotope": "115In", "quadrupole_coupling_size_MHz": 5.4, "highest_NQR_line_MHz": 0.9}}}, "ground_state": {"method": "r²SCAN", "program": "dft", "energy_above_hull_meV_per_atom": 9, "magnetic_order": "none"}, "notes_on_the_results": {"notes": ["At In, a coarser mesh of k-points changes the gradient by 5%.", "By Löwdin's projections, In's p orbital along the axis of Vzz holds 0.80 electrons, and the two across it 0.79 each on average. These counts move charge from anions to cations, so they compare only between sites with like neighbours, and to about 0.03 electron. In our tests an imbalance of under 0.2 electron followed the gradient poorly.", "At Ca and Y, a coarser mesh of k-points may change the gradient by up to a quarter, or by 0.04 × 10²¹ V/m² where it is small.", "The remaining notes are on the crystal's structure and ground state.", "Learned potentials relaxed some other structures of this formula and put them higher, and DFT didn't calculate them, so one may still be lower."]}, "run_times": {"this_property": ["r²SCAN single point with electric field gradients (4 atoms, 8,820 k-points): 14 s on 16 vCPUs (AMD EPYC).", "r²SCAN single point with electric field gradients (4 atoms, 3,584 k-points): 22 s on 4 vCPUs (AMD EPYC).", "r²SCAN single point (4 atoms, 1,960 k-points): 19 s on 4 vCPUs (AMD EPYC).", "Together these used 6.5 vCPU-minutes."]}}